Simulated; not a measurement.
{"material": "amorphous Hf₇₁Zr₁₅Nb₁₄ oxide", "family": "amorphous high-κ oxides", "design": {"base": "Hf", "second": "Zr", "second_percent": 15, "third": "Nb", "third_percent": 14, "fourth": null, "fourth_percent": 0, "nitrogen": 0}, "nominal_atomic_percent": {"Hf": 23.13, "Nb": 4.56, "O": 67.43, "Zr": 4.89}, "method": "The learned potential PET-MAD-S 1.6 cooled 6 melts of about 99 atoms (starting temperature 4100 to 4400 K) at 90 to 290 K/ps, with its pressure corrected to DFT's, to 45% of their starting temperature, and then to 300 K in a few ps. r²SCAN+rVV10 then relaxed each glass's atoms and volume at 0 K. Springs kept the hot anions from pairing. So fast a quench leaves more disorder than a real glass has, and the composition may really crystallise or unmix. VASP then calculated the cells in r²SCAN+rVV10 at one k-point, without spin. A cell counts as relaxed if no force is over 0.15 eV/Å. A learned potential proposes how the ions follow a strain or a field, and directions in which it slides are pinned. That can leave one cell's modulus a fifth too high. The moduli are Voigt's averages, an upper bound. Neighbours are counted within 1.32 times the cation's usual distance to its three nearest anions, and their means are over the cations. The mean bond length averages each kind of bond's median. The formation energy is from the elements' crystals and molecules, whose runs had their own cutoff and k-meshes, with no correction. The electrons' responses are plain r²SCAN's. The spectrum is of independent electrons on a finer mesh, with the empty bands raised by HSE06's shift. Tauc's line is fitted where α is 30,000 to 200,000 per cm, and no gap is given where it ends well below the cells' lowest transitions. The index is at 633 nm, from ε∞ in a finite field, with that spectrum's dispersion.", "check_against_measurements": {"summary": "Against measurements on dense films and bulk glasses of oxides and oxynitrides, this method's mean error, and its root-mean-square error in a change, were: density 1% low and 5% (45 cases); Young's modulus 18% low and 21% (29 cases); index 1% high and 3% (34 cases); dielectric constant κ 3% low and 37% (76 cases); Tauc gap 13% low and 23% (31 cases, and 1 with no value). Over amorphous materials of all sorts, they were 1% high and 2% for 50 bond lengths, and 1% high and 13% for 53 coordination numbers. No formation energy or thermal conductivity was compared.", "properties": {"density": {"bar": "met", "least_change_taken_as_resolved": "12%"}, "Young's modulus": {"bar": "missed, with an error in a change of 21% (23% among films), against a bar of 11% and 64% for predicting no change", "least_change_taken_as_resolved": "26%"}, "refractive index": {"bar": "missed, with an error in a change of 4.1% among films, against a bar of 3.5% and 19% for predicting no change", "least_change_taken_as_resolved": "7%"}, "dielectric constant κ": {"bar": "missed, with an error in a change of 37% (45% among films), against a bar of 15% and 90% for predicting no change", "least_change_taken_as_resolved": "57%"}, "Tauc gap": {"bar": "missed, with an error in a change of 23%, against a bar of 9% and 39% for predicting no change", "least_change_taken_as_resolved": "26%"}, "mean bond length": {"bar": "missed, with an error in a change of 2.7% among films, against a bar of 2% and 22% for predicting no change", "least_change_taken_as_resolved": "4%"}, "mean coordination number": {"bar": "missed, with an error in a change of 13% (15% among films), against a bar of 10% and 69% for predicting no change", "least_change_taken_as_resolved": "17%"}}}, "density_g_per_cm3": {"mean": 8.236, "standard_error": 0.069, "cells": 6}, "youngs_modulus_gpa": {"mean": 144.042, "standard_error": 7.497, "cells": 6}, "refractive_index": {"mean": 2.149, "standard_error": 0.018, "cells": 4}, "static_dielectric_constant": {"mean": 21.746, "standard_error": 0.906, "cells": 4}, "tauc_gap_ev": {"mean": 4.43, "standard_error": 0.234, "cells": 4}, "mean_coordination": {"mean": 6.43, "standard_error": 0.07, "cells": 6}, "mean_bond_length_angstrom": {"mean": 2.1, "standard_error": 0.005, "cells": 6}, "formation_energy_ev_per_atom": {"mean": -3.593, "standard_error": 0.008, "cells": 6}, "reuss_lower_bound_on_youngs_modulus_gpa": 126.8, "neighbours": {"Hf": {"O": {"number": 6.493, "median_distance_angstrom": 2.11}}, "Nb": {"O": {"number": 6.115, "median_distance_angstrom": 2.005}}, "O": {"Hf": {"number": 2.246, "median_distance_angstrom": 2.11}, "Nb": {"number": 0.398, "median_distance_angstrom": 2.005}, "Zr": {"number": 0.466, "median_distance_angstrom": 2.13}}, "Zr": {"O": {"number": 6.414, "median_distance_angstrom": 2.13}}}, "spectrum": {"note": "Near and below the gap it includes the defect states that so fast a quench leaves.", "photon_energy_ev": [3.4, 3.9, 4.4, 4.9, 5.4, 5.9, 6.4, 6.9, 7.4], "epsilon_2": [0.0, 0.0, 0.017, 0.26, 0.721, 1.542, 2.591, 3.621, 4.629]}, "notes_on_the_results": {"remarks": ["1 of the 6 melts showed Bragg peaks at first, and ended amorphous only when cooled again, faster.", "HSE06's highest filled and lowest empty levels at Γ, which may be a defect's, lie 4.64, 4.23, 4.32, 4.66 eV apart in the cells. It puts the six levels on each side of the gap 1.13 eV further apart, on average, than r²SCAN does.", "Tauc's line is fitted to the cells' mean r²SCAN spectrum of independent electrons, raised by that much, where α is 30,000 to 200,000 cm⁻¹. α first reaches 10,000 cm⁻¹ at 4.65 eV and 100,000 cm⁻¹ at 5.55 eV.", "The cells' own indices are 2.134, 2.171, 2.185, 2.107, and those cells' mean density is 8.210 g/cm³."]}, "run_times": ["melt and quench on the learned potential PET-MAD-S 1.6 (with VASP's single points, to correct its pressure), 6 runs (98 to 102 atoms): 8,317 to 11,245 s each on 4 vCPUs (AMD EPYC).", "r²SCAN+rVV10 relaxation in VASP, 6 runs (98 to 102 atoms): 352 to 1,061 s each on 16 vCPUs (AMD EPYC, Intel Xeon).", "r²SCAN response to a field in VASP, 4 runs (98 to 102 atoms): 1,779 to 2,321 s each on 16 vCPUs (AMD EPYC, Intel Xeon).", "r²SCAN+rVV10 force constants in VASP, 4 runs (98 to 102 atoms): 616 to 1,087 s each on 16 vCPUs (AMD EPYC, Intel Xeon).", "r²SCAN+rVV10 elastic constants in VASP, 6 runs (98 to 102 atoms): 953 to 2,432 s each on 16 vCPUs (AMD EPYC, Intel Xeon).", "HSE06 levels in VASP, 4 runs (98 to 102 atoms): 232 to 462 s each on 16 vCPUs (AMD EPYC, Intel Xeon).", "r²SCAN optical spectrum in VASP, 4 runs (98 to 102 atoms): 616 to 995 s each on 16 vCPUs (Intel Xeon)."]}